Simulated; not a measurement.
{"formula": "Ba2ScP2", "space_group": "Ibam", "property": "plasma frequency and Fermi velocity", "method": {"name": "r²SCAN+rVV10", "program": "The DFT code and BoltzTraP2 26.3.1", "known_error": "In our tests on 28 metals, its plasma frequencies missed the measured ones by 13% in the median and were mostly too high, most of all in the magnets Fe and FeSn, at 1.7 and 2.6 times the measured."}, "notes": ["BoltzTraP2 interpolated the bands from 308 irreducible k-points. The sums over the Fermi surface are at 300 K, without spin–orbit coupling. The plasma frequency is Drude's, unscreened. All electrons are taken to have one mean free path λ, which isn't calculated. Correlations that make electrons heavier are left out."], "values": {"plasma_frequency_eV": 2.1, "rms_fermi_velocity_1e5_m_per_s": 2.67, "resistivity_times_mean_free_path_1e-16_ohm_m2": 32.1, "lowest_plasma_frequency_eV": 1.92, "highest_plasma_frequency_eV": 2.32, "resistivity_times_mean_free_path_along_best_axis_1e-16_ohm_m2": 25.9, "resistivity_times_mean_free_path_along_worst_axis_1e-16_ohm_m2": 39.7}, "structure": {"cell": {"a": 7.065, "b": 13, "c": 6.546}, "sites": [["Ba", "8j", 0.1632, 0.3524, 0], ["Sc", "4a", 0, 0, 0.25], ["P", "8j", 0.2073, 0.1059, 0]], "relaxed_in": "r²SCAN+rVV10", "starting_structure": "a calculated one from the Alexandria database"}, "ground_state": {"method": "r²SCAN+rVV10", "program": "dft", "energy_above_hull_meV_per_atom": 33, "magnetic_order": "none"}, "notes_on_the_results": {"notes": ["The plasma frequency is 2.32 eV along a, 2.05 along b and 1.92 along c, with a root mean square of 2.10. On their own k-mesh, these sums have 0.71 states per eV and atom at the Fermi level.", "The resistivity times λ is 25.9 × 10⁻¹⁶ Ω m² along a, 33.6 along b and 39.7 along c, with a harmonic mean of 32.1."]}, "run_times": {"this_property": ["r²SCAN+rVV10 single point with band energies, 5 runs (10 atoms, 147 k-points): from 8 s (bands at 48 k-points) to 26 s (bands at 320 k-points) on 16 vCPUs (AMD EPYC), summing to 90 s.", "BoltzTraP2, band interpolation and Boltzmann transport, 3 runs (10 atoms, 4 bands): from 2 s (48 irreducible k-points) to 3 s (308 irreducible k-points) on 4 vCPUs (Intel Xeon), summing to 7 s.", "Together these used 24 vCPU-minutes."]}}